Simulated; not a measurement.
{"formula": "AgPbSF", "space_group": "P4/nmm", "property": "effective masses", "method": {"name": "r²SCAN without spin–orbit coupling or phonons, as the bare bands' conductivity masses, averaged over each edge's carriers at 300 K", "program": "The DFT code and BoltzTraP2 26.3.1", "known_error": "Without spin–orbit coupling, masses in compounds of Tl, Pb, Bi, Po or At can be far off, and in our tests on two lead chalcogenides were about four times the measured ones or more."}, "notes": ["A carrier's mass is the harmonic mean over directions.", "The distance to the next band is the least at one k-point, among the states within 0.1 eV of the edge.", "Spin–orbit coupling on its heavy atoms can change the masses markedly.", "Coordinates of k are in the reciprocal axes of the conventional cell.", "The remaining notes are on the crystal's structure and ground state.", "r²SCAN puts Cu's and Ag's filled d levels too high, so such a compound's gap is typically 0.6 to 1.1 eV too narrow, and can close.", "With spin–orbit coupling a gap in r²SCAN is usually too narrow, so it needn't be nearer the real one than the gap without."], "values": {"electron_mass_mₑ": 0.94, "electron_masses_by_direction_mₑ": {"in the ab plane": 0.81, "along c": 1.4}, "electron_density_of_states_mass_mₑ": 0.92, "effective_density_of_conduction_states_at_300_K_per_cm3": 2.2e+19, "conduction_bottom_at": "Γ", "distance_to_the_next_conduction_band_eV": 0.72, "hole_mass_mₑ": 0.87, "hole_masses_by_direction_mₑ": {"in the ab plane": 0.59, "along c": 20}, "hole_density_of_states_mass_mₑ": 4.2, "effective_density_of_valence_states_at_300_K_per_cm3": 2.2e+20, "valence_top_at": "near k = (0.17, 0.17, 0.04)", "distance_to_the_next_valence_band_eV": 0.53}, "structure": {"origin_choice": 2, "cell": {"a": 4.053, "c": 9.256}, "sites": [["Ag", "2a", 0.75, 0.25, 0], ["Pb", "2c", 0.25, 0.25, 0.3366], ["S", "2c", 0.25, 0.25, 0.8085], ["F", "2b", 0.75, 0.25, 0.5]], "relaxed_in": "r²SCAN", "starting_structure": "a calculated one from the Alexandria database"}, "ground_state": {"method": "r²SCAN", "program": "dft", "energy_above_hull_meV_per_atom": 14, "magnetic_order": "none"}, "run_times": {"this_property": ["r²SCAN single point with band energies, 3 runs (8 atoms, 64 k-points): from 8 s (bands at 1 k-point) to 16 s (bands at 95 k-points) on 4 vCPUs (Intel Xeon), summing to 37 s.", "r²SCAN single point with band energies, 4 runs (8 atoms, 64 k-points): from 10 s (bands at 248 k-points) to 21 s (bands at 240 k-points) on 16 vCPUs (Intel Xeon), summing to 56 s.", "BoltzTraP2, band interpolation and Boltzmann transport (8 atoms, 4 bands, 593 irreducible k-points): 24 s on 4 vCPUs (AMD EPYC).", "Together these used 19 vCPU-minutes."]}}